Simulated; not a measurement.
{"formula": "La5Pb3I", "space_group": "P6_3/mcm", "property": "magnetic ground state among collinear orders", "method": {"name": "r²SCAN", "program": "dft", "known_error": "On metals with no moment on V to Ni or in an f shell in our tests, it told rightly whether a magnet has a net moment or is an antiferromagnet in 4 of 7, gave moments to 7 of 18 that have no magnetic order, and made weak magnets' moments several times too large. Its competing phases and elements may have used one too. Put on one zero, their energies agreed within 0.13 meV per atom in nine of ten, but about one magnetic run in fifty ended in another state."}, "notes": ["The moments are spins alone, and a site's is that within a sphere whose radius is about 0.4 of its atom's shortest bond.", "A label such as La1 counts that element's sites, in the structure's order.", "The values with spin–orbit coupling rest on a further run, with no atom moved and the spins started along c. All the others leave it out.", "The polarisation is averaged over about 0.1 eV.", "r²SCAN can give a metal moments that are too large, or that the real one lacks, and can choose the wrong order."], "caution": "Some of these results are doubtful; see the notes after them.", "structure": {"cell": {"a": 9.863, "c": 7.207}, "sites": [["La", "4d", "1/3", "2/3", 0], ["La", "6g", 0.2769, 0, 0.25], ["Pb", "6g", 0.6157, 0, 0.25], ["I", "2b", 0, 0, 0]], "relaxed_in": "r²SCAN", "starting_structure": "a measured one from the Crystallography Open Database"}, "values": {"magnetic_order": "ferromagnetic", "kind_of_order_is_decided_in_this_method": true, "net_moment_μB_per_formula_unit": 2.02, "magnetisation_T": 0.077, "site_moments_μB": {"La1": 0.35, "La2": 0.14, "Pb": -0.07}, "spin_polarisation_at_fermi_level_percent": 93, "with_spin_orbit": {"sizes_of_spin_moments_μB": {"La": {"from": 0.14, "to": 0.37}}, "net_spin_moment_μB_per_formula_unit": 2.08}, "without_it_on_the_same_k_points": {"sizes_of_spin_moments_μB": {"La": {"from": 0.13, "to": 0.36}}, "net_spin_moment_μB_per_formula_unit": 2.01}, "list_of_orders": [{"order": "parallel spins", "energy_meV_per_magnetic_atom": 0}, {"order": "spins opposed in half of the La1–La1 pairs at 3.60 Å, none of the La2–La2 pairs at 4.73 Å and none of the La1–La1 pairs at 5.69 Å", "energy_meV_per_magnetic_atom": 34}, {"order": "spins opposed in none of the La1–La1 pairs at 3.60 Å, all of the La2–La2 pairs at 4.73 Å, 1/3 of the La1–La1 pairs at 5.69 Å and all of the La2–La2 pairs at 6.54 Å", "energy_meV_per_magnetic_atom": 40}]}, "ground_state": {"method": "r²SCAN", "program": "dft", "energy_above_hull_meV_per_atom": 0}, "notes_on_the_results": {"notes": ["By their coarse meshes of k-points, the list's energies can be several meV off.", "Its volume ends 6% larger than in the measured structure from which it began, which is beyond the usual error.", "This is the lowest state found from 13 collinear starts. The list's distances and energies, per magnetic atom, are from rougher runs with fewer k-points, on the structure relaxed from parallel spins. With the two compared states relaxed and with the full k-points, the best other state of short period lies 38 meV per magnetic atom higher. An order that turns over less often, as with two layers up and two down, lies closer to parallel spins, at +34 meV per magnetic atom in the rougher runs, but isn't counted as the best other state. The list leaves out further states, from +57 up. The atoms that count as magnetic here are 2/5 of the La."]}}